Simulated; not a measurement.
{"formula": "Cs2AgPbF6", "space_group": "Fm-3m", "property": "lattice thermal conductivity", "of": {"temperature_K": 300}, "method": {"name": "the phonons' Boltzmann equation with three-phonon, four-phonon and isotope scattering but none by electrons, and wave-like tunnelling between branches, on forces from r²SCAN", "program": "The DFT code, phono3py 4.13 and FourPhonon 1.3, with our own scripts for the force constants", "known_error": "In our tests near 300 K, some in PBEsol, crystals that were too anharmonic for this method or had imaginary modes came out at 0.3 to 4 times the measured value."}, "notes": ["The crystal is taken as perfectly ordered, and any mixing of its elements on one kind of site, as in a solid solution, would usually lower the conductivity, and greatly if their masses differ widely.", "In r²SCAN the crystal has no gap, or one of under 0.1 eV. Heat that electrons carry, which is most of a good metal's, is left out, and so is their scattering of phonons. In our test, InAs, InSb and black phosphorus, whose calculated gaps are under 0.1 eV, came within 13% of their measured conductivities. Cu, TiC and θ-TaN came within 15% of the lattice's part in published calculations that have that scattering, but W was 4 times as high. Al was about 2 to 3.5 times as high as published even without it. TiN, HfN, TaC and NbC, which were checked for their high values, were 4 to 9 times as high as published lattice parts.", "The supercells' electrons are smeared by 0.2 eV, which weakens any anomaly that comes from the Fermi surface.", "Wavevectors q are in the reciprocal axes of the conventional cell.", "The vibrations are calculated without spin–orbit coupling, which can shift them with such heavy atoms."], "caution": "Some of these results are doubtful; see the notes after them.", "values": {"conductivity_W_per_m_K": null}, "structure": {"cell": {"a": 9.216}, "sites": [["Cs", "8c", 0.25, 0.25, 0.25], ["Ag", "4a", 0, 0, 0], ["Pb", "4b", 0.5, 0.5, 0.5], ["F", "24e", 0.2495, 0, 0]], "relaxed_in": "r²SCAN", "starting_structure": "a calculated one from the Open Quantum Materials Database"}, "ground_state": {"method": "r²SCAN", "program": "dft", "energy_above_hull_meV_per_atom": 6, "magnetic_order": "none"}, "notes_on_the_results": {"notes": ["The conductivity isn't settled, since in displacements as large as thermal motion's at 300 K the cubic forces are 36.4% of the harmonic ones, and we trust force constants of the lattice at rest only up to 30%. The fitted force constants give no imaginary phonon.", "Its phonons' widths are on average 16.4% of their frequencies, counting none as over 100%, where we trust this perturbation theory only up to 8%. The solution itself came to 0.78 W/(m K), as a mean over directions. That and the figures below may be far off, and count as no values. In our tests, crystals that were too anharmonic mostly came out at 0.4 to 0.9 times their measured conductivities, but CuI at 4 times. The force constants were fitted to the forces in 52 randomly displaced supercells, without the long-range forces of Born charges, which need a gap.", "The heat capacity is 2.02 MJ/(m³ K). In displacements as large as classical thermal motion's, the cubic forces are 36% of the harmonic ones. The strongest bonds set that figure, which says little of a loosely held atom. Over all the modes, most of which carry little heat, the phonons' widths are on average 16.4% of their frequencies. Four-phonon collisions make 19% of the scattering of those that carry the heat.", "Half of the heat is carried by phonons below 41 cm⁻¹, and nine tenths below 197, in a spectrum that reaches 352. Half is carried by free paths of over 2.0 nm, in modes that hold 2.5% of the heat capacity. Half is carried by phonons that are faster than 1.5 km/s, and half by those that live longer than 1.8 ps. These medians follow whichever modes still carry the heat, so more scattering can raise them.", "By frequency, in steps of 50 cm⁻¹ from zero, the shares of the heat are 56, 21, 8, 5, 4 and 4%, with 2% above 300. By branch, counted from the lowest at each wavevector, the first 6 carry 19, 17, 21, 1, 1 and 1%, and the other 24 together 40%.", "These are the 8 modes with the largest shares of the heat on this mesh of 729 wavevectors, each with its number of equivalent wavevectors, its frequency, speed and lifetime, and their joint share: branch 3 at q = (1/9, 1/9, 1/9), ×8, 24 cm⁻¹, 3.3 km/s, 8.8 ps, 8.8%; branch 2 at q = (1/9, 1/9, 1/9), ×8, 12 cm⁻¹, 1.7 km/s, 15 ps, 3.9%; branch 1 at q = (1/9, 1/9, 1/9), ×8, 12 cm⁻¹, 1.7 km/s, 15 ps, 3.9%; branch 3 at q = (2/9, 0, 0), ×6, 28 cm⁻¹, 3.2 km/s, 5.5 ps, 3.5%; branch 3 at q = (1/3, 1/9, 1/9), ×24, 43 cm⁻¹, 2.6 km/s, 2.2 ps, 2.9%; branch 3 at q = (2/9, 2/9, 0), ×12, 38 cm⁻¹, 2.9 km/s, 3.2 ps, 2.9%; branch 2 at q = (1/3, 1/9, 1/9), ×24, 21 cm⁻¹, 1.5 km/s, 5.3 ps, 2.4%; branch 1 at q = (1/3, 1/9, 1/9), ×24, 21 cm⁻¹, 1.5 km/s, 5.4 ps, 2.3%. The modes nearest Γ also stand for the longer waves that the mesh misses, so their shares, and those of the lowest frequencies, depend on the mesh. The four-phonon rates are sampled at random, so the lifetime and share of a mode that is scattered mostly that way can be far off.", "It would be 16% higher without four-phonon scattering, the same with one isotope of each element, and the same by relaxation times, which treat every collision as resisting the flow. Tunnelling between modes gives 41% of it, or 0.32 W/(m K), which is left out of the shares of the heat above. Our own correction for the longest sound waves, which phono3py's mesh samples poorly, gives 7% of the conductivity. In grains of 100 nm, whose walls scatter every phonon, it is 0.74 W/(m K), or 95% as much. That includes 0.32 W/(m K) of tunnelling, which was calculated again with the walls' scattering added to the modes' widths. Of the heat in those grains, tunnelling aside, half is carried below 43 cm⁻¹ and nine tenths below 215, and the lowest three branches carry 54%. Tunnelling isn't calculated again for the mean values without four-phonon scattering and with one isotope of each element, but is held at 0.32 W/(m K).", "By the fitted force constants, the lowest optical mode at Γ is 62 cm⁻¹, with 100% of its kinetic energy on Cs; and the lowest mode of the waves that double the cell, at L, is 39 cm⁻¹, moving the atoms mostly across the wavevector, with 58% of its kinetic energy on Cs, 30% on Pb and 12% on F. Under 40 cm⁻¹ the fit can be off by tens of cm⁻¹, and can hide a weak instability. A mode can be low because its atoms are heavy, so these shares needn't show which atom is held most loosely.", "At 300 K its phonons are strongly damped. Heat then also shifts their frequencies, which is left out, and can change the value by a third or more.", "A separate calculation of its harmonic spectrum, by frozen waves, found no imaginary mode at its own wavevectors.", "The remaining notes are on the crystal's structure and ground state.", "The crystal's relaxation began in space group Immm with 10 atoms in the primitive cell, and ended within 0.03 Å of the higher symmetry of space group Fm-3m.", "In our runs, under 1% of the halogen-rich crystals that began from a measured structure were metals without moments. So the real crystal may distort, split its valences or take moments, and have a gap, though HSE06 seldom opened one in such a metal's own structure."]}, "run_times": {"this_property": ["Drawing of randomly displaced supercells: 1 s on 4 vCPUs (Intel Xeon).", "r²SCAN single point, 56 runs: from 8 s (30 atoms, 36 k-points) to 49 s (50 atoms, 24 k-points) on 16 vCPUs, summing to 18 min.", "phono3py and FourPhonon, phonon Boltzmann transport with three-phonon scattering and randomly sampled four-phonon processes, after a fit of force constants to given forces (10 atoms, 729 three-phonon q-points): 67 s on 16 vCPUs (AMD EPYC).", "Together these used 5.1 vCPU-hours."]}}